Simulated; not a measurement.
{"formula": "AgTiS2", "space_group": "R-3m", "property": "plasma frequency and Fermi velocity", "method": {"name": "r²SCAN", "program": "The DFT code and BoltzTraP2 26.3.1", "known_error": "In our tests on 28 metals, its plasma frequencies missed the measured ones by 13% in the median and were mostly too high, most of all in the magnets Fe and FeSn, at 1.7 and 2.6 times the measured."}, "notes": ["BoltzTraP2 interpolated the bands from 319 irreducible k-points. The sums over the Fermi surface are at 300 K, without spin–orbit coupling. The plasma frequency is Drude's, unscreened. All electrons are taken to have one mean free path λ, which isn't calculated. Correlations that make electrons heavier are left out."], "structure": {"cell": {"a": 3.401, "c": 23.055}, "sites": [["Ag", "3a", 0, 0, 0], ["Ti", "3b", 0, 0, 0.5], ["S", "6c", 0, 0, 0.1043]], "relaxed_in": "r²SCAN", "starting_structure": "a calculated one from the Alexandria database"}, "values": {"plasma_frequency_eV": 3.65, "rms_fermi_velocity_1e5_m_per_s": 4.79, "resistivity_times_mean_free_path_1e-16_ohm_m2": 18.0, "lowest_plasma_frequency_eV": 3.62, "highest_plasma_frequency_eV": 3.7, "resistivity_times_mean_free_path_along_best_axis_1e-16_ohm_m2": 17.0, "resistivity_times_mean_free_path_along_worst_axis_1e-16_ohm_m2": 20.5}, "ground_state": {"method": "r²SCAN", "program": "dft", "energy_above_hull_meV_per_atom": 67, "magnetic_order": "none"}, "notes_on_the_results": {"notes": ["The plasma frequency is 3.62 eV in the ab plane and 3.70 along c, with a root mean square of 3.65. On their own k-mesh, these sums have 0.43 states per eV and atom at the Fermi level.", "The resistivity times λ is 17.0 × 10⁻¹⁶ Ω m² in the ab plane and 20.5 along c, with a harmonic mean of 18.0."]}, "run_times": {"this_property": ["r²SCAN single point with band energies, 3 runs (4 atoms, 722 k-points): from 10 s (bands at 104 k-points) to 16 s (bands at 320 k-points) on 4 vCPUs (AMD EPYC), summing to 39 s.", "BoltzTraP2, band interpolation and Boltzmann transport, 2 runs (4 atoms, 3 bands): 4 s (104 irreducible k-points) and 4 s (319 irreducible k-points) on 4 vCPUs (Intel Xeon).", "Together these used 3.1 vCPU-minutes."]}}